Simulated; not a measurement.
{"formula": "Sr2IrCuN", "space_group": "P4/mmm", "property": "relaxed structure and formation energy", "method": {"name": "r²SCAN", "program": "dft", "known_error": "On compounds other than oxides and halides in our tests, it missed measured formation enthalpies by 0.06 eV per atom and volumes by 1.6% on average. Its competing phases and elements may have used any of our builds. Put on one zero, their energies agreed within 0.13 meV per atom in nine of ten, but about one magnetic run in fifty ended in another state."}, "notes": ["A learned potential took the relaxation's first steps, and DFT finished it. No distortion of lower symmetry was looked for, except any that an order of spins or orbitals brings, so the crystal may be unstable against one.", "The values with spin–orbit coupling rest on a further run, with no atom moved. All the others leave it out.", "The hull is built from a list of measured and predicted phases of these elements, in the same method. Most of those were relaxed by a learned potential and then loosely by DFT, which in a few left the potential's cell as it was.", "In our tests the cohesive energies of 22 transition metals missed by 0.4 eV per atom on average, and a compound carries its elements' errors in proportion.", "The states at the Fermi level are averaged over about 0.1 eV.", "The formation energy is relative to fcc Sr (ferromagnetic in r²SCAN, unlike the real metal; the moments lower that metal by about 8 meV per Sr atom), fcc Ir, fcc Cu and N₂ molecules.", "Our list of phases has no other structure of this formula, so none was compared."], "values": {"formation_energy_eV_per_atom": -0.449, "energy_above_hull_meV_per_atom": 47, "cohesive_energy_eV_per_atom": 4.33, "band_gap_eV": 0.0, "states_at_fermi_level_per_eV_per_atom": 0.38, "unenhanced_sommerfeld_coefficient_mJ_per_K2_per_mol_of_atoms": 0.9, "density_g_per_cm3": 6.81, "volume_Å3_per_atom": 21.7, "magnetic_order": "none", "formation_energy_with_spin_orbit_eV_per_atom": -0.444, "band_gap_with_spin_orbit_eV": 0.0, "states_at_fermi_level_with_spin_orbit_per_eV_per_atom": 0.39, "dimensions_of_bonding": 3, "is_polar": false, "nearest_neighbours_Å": {"Ir–N": 1.88, "Sr–N": 2.69, "Sr–Cu": 3.28}, "neighbours": {"Sr": "2 N at 2.69 Å (180° apart), 4 Ir at 3.28 Å and 4 Cu at 3.28 Å", "Ir": "2 N at 1.88 Å (180° apart) and 8 Sr at 3.28 Å", "Cu": "8 Sr at 3.28 Å", "N": "2 Ir at 1.88 Å (180° apart) and 4 Sr at 2.69 Å [NIr₂Sr₄ octahedron]"}, "shortest_distances_of_other_pairs_Å": {"Sr–Sr": 3.76, "Ir–Ir": 3.76, "Cu–Cu": 3.76, "Ir–Cu": 3.8}, "lowest_mixture_of_other_formulas": [{"formula": "SrIrN", "space_group": "P4_2/mmc", "share_of_atoms": 0.323, "formation_energy_eV_per_atom": -0.721, "structure_is_from": "OQMD"}, {"formula": "Sr2N", "space_group": "R-3m", "share_of_atoms": 0.277, "formation_energy_eV_per_atom": -0.683, "structure_is_from": "the Materials Project"}, {"formula": "SrCu13", "space_group": "Fm-3c", "share_of_atoms": 0.215, "formation_energy_eV_per_atom": -0.031, "structure_is_by_analogy": true}, {"formula": "SrIr", "space_group": "P6_3/mmc", "share_of_atoms": 0.185, "formation_energy_eV_per_atom": -0.361, "structure_is_by_analogy": true}], "energy_above_that_mixture_meV_per_atom": 47}, "structure": {"cell": {"a": 5.373, "c": 3.759}, "sites": [["Sr", "2e", 0, 0.5, 0.5], ["Ir", "1a", 0, 0, 0], ["Cu", "1c", 0.5, 0.5, 0], ["N", "1b", 0, 0, 0.5]], "relaxed_in": "r²SCAN", "before_relaxation": {"source": "a calculated one from the Alexandria database", "space_group": "P4/mmm", "cell": {"a": 5.397, "c": 3.796}, "sites": [["Sr", "2e", 0, 0.5, 0.5], ["Ir", "1a", 0, 0, 0], ["Cu", "1c", 0.5, 0.5, 0], ["N", "1b", 0, 0, 0.5]]}}, "notes_on_the_results": {"notes": ["No lower state came from starting with parallel spins."]}, "run_times": {"relaxation_and_ground_state": ["The learned potential PET-MAD, first guess at the structure, which DFT may not use (5 atoms): 14 s on 4 vCPUs (AMD EPYC).", "r²SCAN single point, 5 runs (5 atoms): from 7 s (300 k-points, light settings) to 10 s (300 k-points, spin-polarised, light settings) on 4 vCPUs (AMD EPYC), summing to 43 s.", "r²SCAN relaxation, 2 runs (5 atoms): 13 s (320 k-points, 5 steps) and 19 s (784 k-points, 4 steps) on 4 vCPUs (AMD EPYC).", "r²SCAN single point with band energies (5 atoms, 432 k-points, bands at 184 k-points): 18 s on 4 vCPUs (AMD EPYC).", "r²SCAN single point with density of states (5 atoms, 250 k-points, 2,000-point k-mesh for the density of states): 13 s on 4 vCPUs (AMD EPYC).", "r²SCAN+SOC single point with density of states (5 atoms, 250 k-points, 2,000-point k-mesh for the density of states): 17 s on 16 vCPUs (AMD EPYC).", "Together these used 13 vCPU-minutes."]}}